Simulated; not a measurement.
{"formula": "Sb2O3", "space_group": "C2/m", "property": "relaxed structure and formation energy", "method": {"name": "r²SCAN+rVV10", "program": "our DFT code", "known_error": "On layered crystals in our tests, it missed measured formation enthalpies by 0.08 eV per atom and volumes by 1.9% on average. Its competing phases and elements may have used any of our builds. Put on one zero, their energies agreed within 0.13 meV per atom in nine of ten, but about one magnetic run in fifty ended in another state."}, "notes": ["A learned potential took the relaxation's first steps, and DFT finished it. No distortion of lower symmetry was looked for, except any that an order of spins or orbitals brings, so the crystal may be unstable against one.", "The values with spin–orbit coupling rest on a further run, with no atom moved. All the others leave it out. In our tests on six compounds, our DFT code and VASP differed by 0.01 eV per atom on average in the coupling's effect on the formation energy.", "The hull is built from a list of measured and predicted phases of these elements, in the same method. Most of those were relaxed by a learned potential and then loosely by DFT, which in a few left the potential's cell as it was.", "A label such as O1 counts that element's sites, in the structure's order.", "The formation energy is relative to rhombohedral Sb and O₂ molecules.", "The gap in r²SCAN+rVV10 is typically 20 to 30% too narrow, by our tests."], "values": {"formation_energy_eV_per_atom": -1.384, "energy_above_hull_meV_per_atom": 65, "cohesive_energy_eV_per_atom": 4.21, "band_gap_eV": 2.04, "gap_is_direct": false, "least_direct_gap_eV": 2.31, "density_g_per_cm3": 5.42, "volume_Å3_per_atom": 17.85, "magnetic_order": "none", "formation_energy_with_spin_orbit_eV_per_atom": -1.37, "band_gap_with_spin_orbit_eV": 2.02, "least_direct_gap_with_spin_orbit_eV": 2.3, "dimensions_of_bonding": 2, "is_polar": false, "nearest_neighbours_Å": {"Sb–O": 1.93}, "neighbours": {"Sb": "4 O (1 at 1.93, 1 at 2.00 and 2 at 2.16 Å) [SbO₄, all to one side, with angles of 73, 91, 98 and 146°]", "O1": "2 Sb at 1.93 Å (180° apart)", "O2": "3 Sb (1 at 2.00 and 2 at 2.16 Å)"}, "shortest_distances_of_other_pairs_Å": {"Sb–Sb": 3.35}, "lowest_mixture_of_other_formulas": [{"formula": "SbO2", "space_group": "C2/c", "share_of_atoms": 0.9, "formation_energy_eV_per_atom": -1.571, "structure_is_from": "the Materials Project"}, {"formula": "Sb", "share_of_atoms": 0.1}], "energy_above_that_mixture_meV_per_atom": 29}, "measured": ["Measured on Sb2O3 (phase not stated): band gap 4.2 eV.", "Measured on Sb2O3 (Pccn): band gap 3.32 eV (powder, UV-Vis diffuse reflectance).", "Measured on Sb2O3 (phase not stated): cohesive energy 4.14 eV per atom (heats of formation).", "Measured on Sb2O3 (valentinite, Pccn): density 5.8292 g/cm³ (298 K, X-ray diffraction).", "Measured on Sb2O3 (phase not stated): density 5.76 g/cm³.", "Measured on Sb2O3 (valentinite, Pccn): density 5.67 g/cm³ (listed as specific gravity).", "Measured on Sb4O6 (solid I): formation enthalpy -1417.1 kJ/mol (298 K).", "Measured on Sb2O3 (cubic, Fd-3m): formation enthalpy -708.8 kJ/mol, or -1.469 eV/atom (298 K).", "Measured on Sb4O6 (cubic, Fd-3m): formation enthalpy -1440.6 kJ/mol (298 K).", "Measured on Sb2O3 (orthorhombic, Pccn): optical gap 3.3 eV.", "Measured on Sb2O3 (Fd-3m): optical gap 4.0 eV (roughly, for indirect transitions, at an unstated temperature, by optical measurements).", "Measured on Sb2O3 (Fd-3m): volume 17.17 Å³/atom (diffraction).", "Measured on Sb2O3 (Fd-3m): volume 17.10 Å³/atom (diffraction)."], "structure": {"cell": {"a": 9.035, "b": 4.144, "c": 5.804, "beta": 124.77}, "sites": [["Sb", "4i", 0.2563, 0, 0.2793], ["O", "2a", 0, 0, 0], ["O", "4i", 0.2533, 0, 0.6218]], "relaxed_in": "r²SCAN+rVV10", "before_relaxation": {"source": "a calculated one from the Alexandria database", "space_group": "C2/m", "cell": {"a": 9.384, "b": 4.24, "c": 5.812, "beta": 124.1}, "sites": [["Sb", "4i", 0.2489, 0, 0.2728], ["O", "2a", 0, 0, 0], ["O", "4i", 0.2526, 0, 0.6237]]}}, "notes_on_the_results": {"notes": ["Through its 4 O, Sb shares edges with 2 Sb, and corners with 3 Sb (Sb–O–Sb 146 to 180°).", "The strongest bonds, judged by their lengths, form layers, and the shortest contact between those is Sb–Sb at 3.62 Å.", "The crystal lies 65 meV per atom above another structure of this formula, a measured one (COD 9007587) in space group Pccn, whose strongest bonds, judged by their lengths, form a three-dimensional network. That structure has a formation energy of −1.449 eV per atom and 16.3 Å³ per atom, and is listed with 20 atoms in its primitive cell. On its own mesh of k-points, that structure's gap is 2.3 eV in r²SCAN+rVV10.", "Another structure of this formula, a measured one (COD 9007609) in space group Fd-3m, made of separate Sb₄O₆ molecules, lies 61 meV per atom below the crystal.", "No moments survive from a start with parallel spins.", "The band gap is indirect, from Γ to the zone-boundary point k = (0.5, 0.5, −0.5). The least direct gap lies at Γ. Here k is in the reciprocal axes of the conventional cell."]}, "run_times": {"relaxation_and_ground_state": ["The learned potential PET-MAD, first guess at the structure, which DFT may not use (5 atoms): 15 s on 4 vCPUs (AMD EPYC).", "Our DFT code, r²SCAN+rVV10 single point, 2 runs (5 atoms): 8 s (72 k-points) and 14 s (96 k-points, spin-polarised) on 4 vCPUs (Intel Xeon).", "Our DFT code, r²SCAN+rVV10 relaxation, 2 runs (5 atoms): 11 s (108 k-points, 6 steps) and 24 s (96 k-points, 8 steps) on 4 vCPUs (Intel Xeon).", "Our DFT code, r²SCAN+rVV10 relaxation (5 atoms, 420 k-points, 7 steps): 5 s on 16 vCPUs (AMD EPYC).", "Our DFT code, r²SCAN+rVV10 single point with band energies, 2 runs (5 atoms, 108 k-points): 7 s (bands at 27 k-points) and 12 s (bands at 186 k-points) on 4 vCPUs (Intel Xeon).", "Our DFT code, r²SCAN+rVV10+SOC single point with band energies (5 atoms, 72 k-points, bands at 10 k-points): 13 s on 4 vCPUs (Intel Xeon).", "Together these used 8.3 vCPU-minutes."]}}